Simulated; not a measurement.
{"step": "CH3C(CH)C(CH2)(CH3)O* + O* → CH3C(C)C(CH2)(CH3)O* + OH*", "face": "Ru(0001)", "about": "Part of a network of reactions for the thermal atomic layer deposition of Ru on itself. The slab was cut from the crystal at rev-vdW-DF2's lattice (a = 2.711, c = 4.276 Å), and is 6.4 Å thick, with its lowest 50% of atoms held. In rev-vdW-DF2's tests of this slab with Cl, CO and an adatom, a finer k-mesh than the energies' moved an energy of adsorption by up to 0.01 eV (0.5%), a wider cell (where the site was the same) by 0.01 eV (0.6%), and more held layers by 0.07 eV (3.3%), where the percentages are of those energies' mean size.", "method": "Plane-wave PAW DFT in our DFT code. rev-vdW-DF2 made the structures and vibrations, from starts that learned potentials proposed, and r²SCAN+rVV10, optB88-vdW and RPBE are single points on those structures. optB88-vdW is close kin to rev-vdW-DF2, so their agreement shows little, and RPBE has no dispersion, so it binds large fragments too weakly. A star marks what is adsorbed. Each fragment is alone in its cell on a clean face, where a film that grows is crowded and rough. Energies are electronic, with no zero-point energy unless they say so. The slab is Ru64, with its lowest 32 atoms held, in a cell of 1.02 nm² by 25 Å, with a dipole correction. Its k-mesh is 2×2 shifted for structures and 3×3 shifted for energies, which are extrapolated from a Gaussian smearing of 0.2 eV. Each energy had a search for lower electronic states. rev-vdW-DF2's also tested for a magnet, and the other methods have spin only where it found one. Wavenumbers are with the slab held still, so by the reduced mass the stretch of a bond to one of its atoms is too low, by up to about half where that atom is much the lighter. Reactants and products are each at their lowest found, and apart, from runs that aren't among those timed here. Atoms count as bonded within 1.22 times the sum of their covalent radii plus 0.1 Å, and hollows of different stacking aren't told apart.", "search": "The learned potential PET-MAD began 18 scans and 40 guesses with the bonds half made, and refined the lowest, which it also tried at 24 other places. Another learned potential climbed from 32 copies of the lowest tops. DFT tried 4 of the lowest paths, and a lower one may exist. Moves between sites and conformers are taken to be faster than the step. One calculator jumped between all these structures, which is the likely cause of any warning on its trajectory's energy.", "known_errors": ["Against 15 barriers of small molecules on Ru, Rh, Ir and NiAl, derived from measurements (three are those of functionals that match molecular beams, one of them RPBE), the mean absolute error was 0.41 eV (46% of the mean size) in rev-vdW-DF2, 0.50 (55%) in r²SCAN+rVV10, 0.35 (39%) in optB88-vdW and 0.16 (18%) in RPBE. On average rev-vdW-DF2 put the 7 from the gas 0.56 eV (77%) too low, the 5 splittings on the surface 0.29 eV (31%) too low and the 3 recombinations 0.28 eV (22%) too high. In rev-vdW-DF2, 29 differences between them of over 0.2 eV (0.87 on average) were 58% off, and 86% had the right sign. So rev-vdW-DF2 missed our pass mark (0.2 eV and 25%, with differences under 50% off and 85% right in sign). RPBE met it. Trends between faces are barely tested. No measured case had a halogen, a precursor or a large ligand, or was on Mo or a silicide.", "A random 162 steps were searched again on PET-MAD alone, about three times as hard and from another seed. In rev-vdW-DF2 its top was over 0.1 eV lower (about 14% of a typical barrier) in 24, and that much higher in 11. Only 10 of the lower ones were converged saddles that lead to the products, and those were at most 0.5 eV lower.", "As a test of the program alone, VASP made r²SCAN+rVV10 single points on the same structures for 1099 steps of smaller fragments without spin. Its barriers differed from our DFT code's by a mean 0.004 eV (0.6% of their mean size), and by at most 0.03."], "outcome": "The top is a saddle that was converged on DFT's forces, with a negative curvature along its mode. DFT relaxations from its two sides gave the structures before and after it. Those could stop at 0.05 eV/Å, so either may be a shelf and no true minimum.", "top_above_the_reactants_eV": {"rev-vdW-DF2": 1.36, "r²SCAN+rVV10": 1.49, "optB88-vdW": 1.39, "RPBE": 1.34, "range": "0.15 eV, 11% of their mean size (0.13 eV without RPBE)"}, "reaction_energy_eV": {"rev-vdW-DF2": 0.18, "r²SCAN+rVV10": 0.21, "optB88-vdW": 0.16, "RPBE": 0.12, "range": "0.09 eV, 54% of their mean size (0.05 eV without RPBE)", "signs": "agree"}, "rates": {"about": "By transition-state theory, at kT/h over the highest in free energy of the top and the two sides, with no tunnelling, diffusion or count of equivalent paths. Where two fragments meet, a constant is per site, and is to be multiplied by both coverages. The adsorbate's atoms vibrate harmonically on a rigid slab, with imaginary modes and those under 50 cm⁻¹ raised to that, which understates the entropy of what is loosely bound.", "°C": [200, 300, 400], "forward": {"rev-vdW-DF2_zero_point_change_to_the_top_eV": -0.12, "rev-vdW-DF2_prefactor_over_the_top_at_300_°C_per_s": "1.4e+13", "log10_rate_constant_per_s": {"rev-vdW-DF2": [-0.1, 2.3, 4.0], "r²SCAN+rVV10": [-1.5, 1.1, 3.0], "optB88-vdW": [-0.4, 2.0, 3.7], "RPBE": [0.1, 2.5, 4.1], "range": [1.6, 1.4, 1.1], "range_without_RPBE": [1.4, 1.2, 1.0]}}, "backward": {"rev-vdW-DF2_zero_point_change_to_the_top_eV": -0.14, "rev-vdW-DF2_prefactor_over_the_top_at_300_°C_per_s": "4.1e+12", "log10_rate_constant_per_s": {"rev-vdW-DF2": [1.6, 3.5, 4.9], "r²SCAN+rVV10": [0.5, 2.6, 4.1], "optB88-vdW": [1.0, 3.1, 4.5], "RPBE": [1.1, 3.1, 4.6], "range": [1.1, 0.9, 0.8], "range_without_RPBE": [1.1, 0.9, 0.8]}}}, "in_rev-vdW-DF2": {"apart": {"CH3C(CH)C(CH2)(CH3)O*": "C to 3 Ru; H to 1 Ru; C to 1 Ru; C to 2 Ru; O to 2 Ru", "O*": "O to 3 Ru", "CH3C(C)C(CH2)(CH3)O*": "C to 3 Ru; C to 1 Ru; C to 2 Ru; O to 2 Ru", "OH*": "O to 3 Ru"}, "along_the_path": {"before": {"eV_against_the_top_on_the_structures_mesh": -0.87, "parting_C1–H2_Å": 1.14, "forming_H2–O17_Å": 2.27, "bonded": "C to 3 Ru; H to 1 Ru; C to 1 Ru; C to 2 Ru; O to 2 Ru; O to 3 Ru"}, "top": {"eV_against_the_top_on_the_structures_mesh": 0.0, "parting_C1–H2_Å": 1.46, "forming_H2–O17_Å": 1.32, "bonded": "C to 3 Ru; H to 1 Ru; C to 1 Ru; C to 2 Ru; O to 2 Ru; O to 3 Ru"}, "after": {"eV_against_the_top_on_the_structures_mesh": -1.07, "parting_C1–H2_Å": 4.12, "forming_H2–O17_Å": 0.97, "bonded": "C to 3 Ru; C to 1 Ru; C to 2 Ru; O to 2 Ru; O to 3 Ru"}}, "at_the_top": {"bonds_to_the_slab_Å": {"C1–Ru(s)": [2.03, 2.06, 2.12], "H2–Ru(s)": [1.9], "C3–Ru(s)": [2.23], "C9–Ru(s)": [2.16, 2.47], "O16–Ru(s)": [2.06, 2.13], "O17–Ru(s)": [2.05, 2.13, 2.19]}, "own_bonds_Å": {"C1–C3": 1.44, "C3–C4": 1.51, "C3–C8": 1.53, "C8–C9": 1.55, "C8–C12": 1.52, "C8–O16": 1.5}, "bader_charge_e": -1.79, "bader_charges_e": {"C1": -0.56, "C3": -0.08, "C4": 0.03, "C8": 0.4, "C9": -0.25, "C12": 0.03, "O16": -0.91, "O17": -0.92}, "work_function_eV": {"clean": 5.3, "with_it": 4.34}, "d_band_centre_of_the_bonded_atoms_when_clean_eV": -1.46, "largest_move_of_a_slab_atom_Å": 0.17, "wavenumbers_cm-1": "1567i 102 134 144 212 233 257 265 276 282 304 326 336 425 440 465 496 523 528 564 613 659 687 742 768 873 954 997 1002 1007 1087 1100 1111 1201 1283 1326 1345 1352 1410 1414 1420 1434 1436 2615 2910 2945 2947 2969 2996 3018 3024", "structure_Å": "C1 0.00 0.00 1.36; H2 -0.63 1.25 1.76; C3 0.85 -0.81 2.19; C4 1.80 -0.22 3.19; H5 2.19 0.75 2.82; H6 2.67 -0.88 3.36; H7 1.31 -0.04 4.16; C8 0.28 -2.20 2.50; C9 1.20 -3.32 1.96; H10 1.07 -4.27 2.49; H11 2.28 -3.02 2.08; C12 -0.17 -2.40 3.93; H13 -0.87 -1.60 4.23; H14 0.70 -2.39 4.61; H15 -0.67 -3.37 4.03; O16 -0.94 -2.36 1.64; O17 -1.44 2.25 1.45; Ru(s) -1.36 -0.90 0.15; Ru(s) 1.44 -0.80 0.03; Ru(s) 0.09 1.58 0.04; Ru(s) 0.09 -3.26 0.10; Ru(s) 2.75 -3.17 0.04; Ru(s) -2.73 1.47 0.06; Ru(s) -1.30 3.86 0.06"}}, "run_times": ["a search for a fragment's poses with the learned potential PET-MAD (80 atoms): 229 s on 16 vCPUs (AMD EPYC).", "a search for a step's saddles with the learned potential PET-MAD (81 atoms): 1,070 s on 16 vCPUs (AMD EPYC).", "rev-vdW-DF2 search for a saddle and its ends in our DFT code, with the learned potential PET-MAD choosing the steps, 2 runs (81 atoms): 375 to 622 s each on 16 vCPUs (AMD EPYC).", "rev-vdW-DF2 relaxation of a slab in our DFT code (64 atoms): 29 s on 16 vCPUs (AMD EPYC).", "rev-vdW-DF2 single point on a slab in our DFT code, with a search for lower electronic states, 3 runs (64 to 81 atoms): 18 to 319 s each on 16 vCPUs (AMD EPYC).", "r²SCAN+rVV10 single point on a slab in our DFT code, with a search for lower electronic states, 2 runs (64 to 81 atoms): 115 to 145 s each on 16 vCPUs (AMD EPYC).", "optB88-vdW single point on a slab in our DFT code, with a search for lower electronic states, 2 runs (64 to 81 atoms): 35 to 49 s each on 16 vCPUs (AMD EPYC).", "RPBE single point on a slab in our DFT code, with a search for lower electronic states, 2 runs (64 to 81 atoms): 31 to 61 s each on 16 vCPUs (AMD EPYC).", "searches for saddles and their ends with a learned potential, and not DFT (81 atoms): 16 s on one shared H100.", "rev-vdW-DF2 force constants of an adsorbate by finite differences in our DFT code, 3 runs (81 atoms): 450 to 497 s each on 16 vCPUs (AMD EPYC)."]}